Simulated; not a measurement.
{"material": "P6₃/mmc Ru(0001) on C2/m Ta₂Te₃(20-1)", "family": "joints between two conductors", "design": {"substrate": "Ta2Te3", "film": "Ru", "fit": 1}, "method": "One abrupt interface between two stoichiometric slabs in vacuum, at 0 K, with the film strained to the substrate. Indices are on the axes of each space group's standard setting. Each crystal was relaxed beforehand in r²SCAN+rVV10 in VASP. The learned potential PET-MAD ranked its faces and endings, and with D3 chose the arrangement, and but for magnetic metals and some other magnets set the film's thinning and inner displacements and each slab's far face, which DFT holds as they are. r²SCAN+rVV10 in our DFT code (PAW, 480 eV, dipole correction) relaxed up to 6 Å on each side of the interface, and the same atoms of each slab alone, for up to three pairs of endings. The values are those of the pair with the highest work of separation less the cost of its two cuts, which is the potential's less what the bare slabs gain in DFT.", "check_against_measurements": {"summary": "The works were compared with published values for 30 pairs. The 6 pairs of solid elements, whose values rest on estimated surface energies, were 0.27 J/m² off (root mean square), but the 24 of a metal on a carbide, nitride or boride, mostly measured as liquid drops and then raised by 28% (the median by which the solid metals' calculated surface energies exceed their liquids' measured surface tensions), were 1.3 J/m² too high on average, and their differences hardly beat predicting none (1.15 against 1.26 J/m²). The work functions of 41 faces, nearly all of elements, were 0.31 eV off, and 0.11 eV too low on average. Works between other compounds, and the distance, are unchecked. About a fifth of the library was added after this comparison: most of its magnets, ordered alloys and semimetals, every crystal of over 24 atoms, and those with Pr, Nd or a noble gas.", "properties": {"work of separation": {"bar": "missed, with an error in a change of 1.18 J/m², against a bar of 0.45 and 1.44 for predicting no change", "least_change_taken_as_resolved": "1.45 J/m²"}, "contact potential": {"bar": "missed, with an error in a change of 0.41 eV, against a bar of 0.30 and 0.82 for predicting no change", "least_change_taken_as_resolved": "0.45 eV"}}}, "warnings": ["Nothing tests how far the two crystals would react in time, or whether this interface could be grown. Other faces, endings or oxygen contents can give very different values."], "substrate": {"formula": "Ta2Te3", "space_group": "C2/m", "lattice_lengths_A": [14.65, 3.519, 12.299], "face": "(20-1)", "cells_in_the_ending": 1, "outer_planes_before_relaxing": "Te, Te₂ at 0.8 Å, Ta at 1.9 Å, Ta at 2.3 Å", "on_the_relaxed_bare_face": "each element's outermost atom lies at a depth of 0.0 Å for Te and 2.0 Å for Ta", "bare_work_function_eV": 4.83}, "film": {"formula": "Ru", "space_group": "P6_3/mmc", "lattice_lengths_A": [2.699, 2.699, 4.267], "face": "(0001)", "cells_in_the_ending": 1, "outer_planes_before_relaxing": "Ru, Ru at 2.1 Å", "note": "The lattice lengths are the unstrained crystal's, and the bare levels the strained film's.", "bare_work_function_eV": 5.2}, "fit": "12 cells of Ru(0001) on 2 of Ta₂Te₃(20-1), with [5-1-40] along [010], in 72.3 Å² and 112 atoms; the film is strained by −0.8% and −3.7% in the plane and +1.2% along its normal", "values": {"work_of_separation_J_per_m2": 1.51, "shortest_distance_across_A": 2.59, "contact_potential_eV": 0.37}, "standard_errors": {}, "definitions": {"work_of_separation_J_per_m2": "The energy to part the interface into two relaxed slabs, with the film still strained.", "shortest_distance_across_A": "The shortest distance between an atom of the substrate and one of the film.", "contact_potential_eV": "The film's work function less the substrate's, on the bare faces that join."}, "search": ["the learned potential PET-MAD, with D3's dispersion, relaxed 32 placings, and has a work of separation of 1.68 J/m² for this one", "Ta₂Te₃ ends, before relaxing and in one cell of its face, in Te, Te₂ at 0.8 Å, Ta at 1.9 Å, Ta at 2.3 Å", "Ru ends, before relaxing and in one cell of its face, in Ru, Ru at 2.1 Å"], "other_endings": [], "bonding": "shortest distance across 2.59 Å (Ru–Te, the film's atom first); contacts within 1.17 times their covalent radii and 0.7 Å of both atoms' shortest: Ru–Te 16.6 per nm² at 2.59–3.26 Å", "structure": {"cell_A": [[-7.038, 0.0, 0.0], [-1.76, -10.27, 0.0], [0.0, 0.0, 38.4]], "symbols": "Te Te Te Ta Ta Ta Ta Te Te Te Te Te Te Ta Ta Ta Ta Te Te Te Te Te Te Ta Ta Ta Ta Te Te Te Te Te Te Ta Ta Ta Ta Te Te Te Ru Ru Ru Ru Ru Ru Ru Ru Ru Ru Ru Ru Ru Ru Ru Ru Ru Ru Ru Ru Ru Ru Ru Ru Ru Ru Ru Ru Ru Ru Ru Ru Ru Ru Ru Ru Ru Ru Ru Ru Ru Ru Ru Ru Ru Ru Ru Ru Ru Ru Ru Ru Ru Ru Ru Ru Ru Ru Ru Ru Ru Ru Ru Ru Ru Ru Ru Ru Ru Ru Ru Ru", "substrate_atoms": 40, "positions_from_the_learned_potential_A": [[-5.28, -3.47, 6.76], [-3.52, -0.18, 7.52], [-3.52, -7.05, 7.6], [-3.52, -4.42, 8.71], [-5.28, -1.87, 9.06], [-3.53, -9.2, 9.43], [-5.28, -6.64, 9.74], [-5.28, -4.03, 10.85], [-3.52, -0.62, 10.96], [-3.52, -7.57, 11.69], [-3.52, -3.09, 14.11], [-3.49, -10.14, 14.78], [-5.29, -6.66, 14.72], [-5.29, -4.01, 16.06], [-3.52, -1.49, 16.41], [-5.22, -8.8, 16.59], [-3.53, -6.16, 16.79], [-3.56, -3.65, 18.23], [-5.27, -0.06, 18.24], [-5.27, -7.16, 18.78], [-1.76, -3.47, 6.76], [-7.04, -0.18, 7.52], [-7.04, -7.05, 7.6], [-7.04, -4.42, 8.71], [-1.76, -1.87, 9.06], [-7.05, -9.2, 9.43], [-1.76, -6.64, 9.74], [-1.76, -4.03, 10.85], [-7.04, -0.62, 10.96], [-7.04, -7.57, 11.69], [-7.04, -3.09, 14.11], [-7.02, -10.09, 14.79], [-1.75, -6.62, 14.73], [-1.75, -4.01, 16.08], [-6.98, -1.5, 16.39], [-1.77, -8.77, 16.59], [-7.03, -6.18, 16.82], [-7.04, -3.66, 18.29], [-1.69, -0.18, 18.24], [-1.79, -7.02, 18.76], [-0.42, -1.76, 31.64], [-5.96, -2.05, 29.56], [-0.42, -1.76, 27.39], [-5.96, -2.05, 25.24], [-0.43, -1.75, 23.06], [-5.96, -2.05, 20.99], [-2.91, -2.61, 31.64], [-1.41, -2.9, 29.56], [-2.92, -2.61, 27.39], [-1.42, -2.9, 25.24], [-2.92, -2.62, 23.06], [-1.42, -2.92, 20.98], [-5.4, -3.47, 31.64], [-3.91, -3.76, 29.56], [-5.41, -3.47, 27.39], [-3.91, -3.75, 25.25], [-5.41, -3.47, 23.05], [-3.9, -3.75, 20.92], [-0.86, -4.32, 31.64], [-6.4, -4.61, 29.56], [-0.86, -4.32, 27.39], [-6.4, -4.61, 25.25], [-0.86, -4.32, 23.08], [-6.41, -4.61, 20.98], [-3.35, -5.18, 31.64], [-1.85, -5.47, 29.56], [-3.36, -5.18, 27.39], [-1.85, -5.47, 25.26], [-3.36, -5.16, 23.1], [-1.86, -5.47, 21.03], [-5.84, -6.03, 31.64], [-4.35, -6.33, 29.56], [-5.85, -6.04, 27.39], [-4.35, -6.32, 25.26], [-5.86, -6.03, 23.08], [-4.34, -6.3, 21.06], [-1.3, -6.89, 31.64], [-6.84, -7.18, 29.56], [-1.3, -6.89, 27.39], [-6.84, -7.19, 25.25], [-1.31, -6.89, 23.1], [-6.87, -7.18, 21.01], [-3.79, -7.75, 31.64], [-2.29, -8.04, 29.56], [-3.8, -7.75, 27.39], [-2.3, -8.05, 25.25], [-3.81, -7.76, 23.11], [-2.31, -8.07, 21.05], [-6.28, -8.6, 31.64], [-4.79, -8.89, 29.56], [-6.29, -8.6, 27.39], [-4.8, -8.9, 25.25], [-6.3, -8.61, 23.07], [-4.81, -8.89, 21.0], [-1.73, -9.46, 31.64], [-7.28, -9.75, 29.56], [-1.74, -9.46, 27.39], [-7.28, -9.75, 25.25], [-1.74, -9.48, 23.08], [-7.28, -9.78, 20.94], [-2.47, -0.04, 31.64], [-0.97, -0.34, 29.56], [-2.48, -0.05, 27.39], [-0.98, -0.34, 25.25], [-2.47, -0.05, 23.07], [-1.01, -0.34, 20.93], [-4.96, -0.9, 31.64], [-3.47, -1.19, 29.56], [-4.97, -0.9, 27.39], [-3.47, -1.19, 25.24], [-4.98, -0.9, 23.06], [-3.47, -1.19, 21.01]], "relaxed_positions_A": [[-5.28, -3.47, 6.76], [-3.52, -0.18, 7.52], [-3.52, -7.05, 7.6], [-3.52, -4.42, 8.71], [-5.28, -1.87, 9.06], [-3.53, -9.2, 9.43], [-5.28, -6.64, 9.74], [-5.28, -4.03, 10.85], [-3.52, -0.62, 10.96], [-3.52, -7.57, 11.69], [-3.52, -3.09, 14.11], [-3.49, -10.14, 14.79], [-5.28, -6.66, 14.78], [-5.29, -3.99, 16.06], [-3.52, -1.48, 16.41], [-5.22, -8.81, 16.61], [-3.51, -6.17, 16.84], [-3.54, -3.62, 18.23], [-5.27, -0.07, 18.26], [-5.25, -7.16, 18.78], [-1.76, -3.47, 6.76], [-7.04, -0.18, 7.52], [-7.04, -7.05, 7.6], [-7.04, -4.42, 8.71], [-1.76, -1.87, 9.06], [-7.05, -9.2, 9.43], [-1.76, -6.64, 9.74], [-1.76, -4.03, 10.85], [-7.04, -0.62, 10.96], [-7.04, -7.57, 11.69], [-7.04, -3.09, 14.11], [-7.02, -10.1, 14.79], [-1.74, -6.62, 14.77], [-1.74, -4.0, 16.09], [-6.98, -1.51, 16.41], [-1.76, -8.76, 16.6], [-7.03, -6.17, 16.88], [-7.02, -3.62, 18.32], [-1.68, -0.18, 18.26], [-1.77, -7.04, 18.79], [-0.44, -1.77, 31.65], [-5.98, -2.06, 29.57], [-0.45, -1.77, 27.4], [-5.98, -2.06, 25.24], [-0.45, -1.77, 23.06], [-5.98, -2.07, 20.99], [-2.93, -2.62, 31.65], [-1.44, -2.92, 29.57], [-2.94, -2.63, 27.4], [-1.43, -2.92, 25.25], [-2.93, -2.63, 23.05], [-1.44, -2.93, 21.0], [-5.42, -3.48, 31.65], [-3.93, -3.77, 29.57], [-5.43, -3.48, 27.4], [-3.93, -3.77, 25.24], [-5.44, -3.48, 23.05], [-3.92, -3.76, 20.93], [-0.88, -4.34, 31.65], [-6.42, -4.63, 29.57], [-0.89, -4.34, 27.4], [-6.42, -4.63, 25.24], [-0.9, -4.33, 23.08], [-6.43, -4.62, 20.98], [-3.37, -5.19, 31.65], [-1.88, -5.48, 29.57], [-3.38, -5.19, 27.4], [-1.87, -5.48, 25.25], [-3.37, -5.18, 23.12], [-1.88, -5.49, 21.04], [-5.86, -6.05, 31.65], [-4.37, -6.34, 29.57], [-5.87, -6.05, 27.4], [-4.36, -6.34, 25.26], [-5.88, -6.04, 23.08], [-4.37, -6.32, 21.09], [-1.32, -6.9, 31.65], [-6.86, -7.19, 29.57], [-1.33, -6.9, 27.4], [-6.85, -7.2, 25.25], [-1.33, -6.91, 23.1], [-6.89, -7.2, 21.01], [-3.81, -7.76, 31.65], [-2.32, -8.05, 29.57], [-3.82, -7.76, 27.4], [-2.31, -8.06, 25.25], [-3.83, -7.77, 23.11], [-2.33, -8.09, 21.09], [-6.3, -8.61, 31.65], [-4.81, -8.91, 29.57], [-6.31, -8.62, 27.4], [-4.81, -8.91, 25.25], [-6.32, -8.62, 23.06], [-4.81, -8.91, 21.02], [-1.76, -9.47, 31.65], [-7.3, -9.76, 29.57], [-1.77, -9.47, 27.4], [-7.29, -9.77, 25.24], [-1.76, -9.5, 23.1], [-7.29, -9.8, 20.95], [-2.49, -0.06, 31.65], [-1.0, -0.35, 29.57], [-2.5, -0.06, 27.4], [-0.99, -0.35, 25.24], [-2.51, -0.06, 23.06], [-1.03, -0.35, 20.93], [-4.98, -0.91, 31.65], [-3.49, -1.2, 29.57], [-4.99, -0.91, 27.4], [-3.48, -1.21, 25.24], [-5.0, -0.93, 23.05], [-3.49, -1.22, 21.0]], "largest_force_eV_per_A": 0.028}, "run_times": ["structure search with the learned potential PET-MAD and D3 (112 atoms): 143 s on 16 vCPUs (AMD EPYC).", "r²SCAN+rVV10 relaxation of a slab in our DFT code, 3 runs (40 to 112 atoms): 62 to 246 s each on 16 vCPUs (AMD EPYC, Intel Xeon).", "r²SCAN+rVV10 single point of a slab in our DFT code (112 atoms): 277 s on 60 vCPUs (Intel Xeon).", "r²SCAN+rVV10 single point of a slab in our DFT code, 2 runs (40 to 72 atoms): 41 to 211 s each on 16 vCPUs (AMD EPYC, Intel Xeon)."]}